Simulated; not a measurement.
{"formula": "TiMnAl2", "space_group": "P4/mmm", "property": "surface energy and work function", "of": {"face": "(0 0 1)", "terminations": ["Ti, with Al at 2.03 Å beneath it as cut", "Al, with Mn at 1.78 Å beneath it as cut"]}, "method": {"name": "r²SCAN on a slab", "program": "dft"}, "notes": ["The cut breaks 51.0 Ti–Al (2.84 Å) bonds per nm², for the two new faces together.", "The slab's two sides differ, so its energy and stress are their means, and any pair of numbers is in the order of the terminations.", "The slab is bare and stoichiometric. A learned potential (PET-OMat) chose its cut and starting positions, from which r²SCAN relaxed it, with its middle held.", "The remaining notes are on the crystal's structure and ground state.", "r²SCAN can give a metal moments that are too large, or that the real one lacks, and can choose the wrong order."], "caution": "Some of these results are doubtful; see the notes after them.", "structure": {"cell": {"a": 2.801, "c": 7.616}, "sites": [["Ti", "1a", 0, 0, 0], ["Mn", "1b", 0, 0, 0.5], ["Al", "2h", 0.5, 0.5, 0.2665]], "relaxed_in": "r²SCAN", "starting_structure": "a calculated one from the Alexandria database", "slab": {"atoms": 8, "thickness_A": 15.2, "surface_cell": {"a": 2.8, "b": 2.8, "gamma": 90.0}}}, "values": {"mean_surface_energy_J_per_m2": null, "work_function_eV": null}, "ground_state": {"method": "r²SCAN", "program": "dft", "energy_above_hull_meV_per_atom": 25, "magnetic_order": "ferromagnetic", "kind_of_order_is_decided_in_this_method": false}, "notes_on_the_results": {"notes": ["The slab, or the cell that it's set against, may not have kept the crystal's state of spins and orbitals. So its figures are unreliable, and none is given as a value.", "The remaining notes are on the crystal's structure and ground state.", "The magnetic order is undecided, since the lowest states are too close to rank with confidence."], "on_the_method": {"known_error": "None applies, since it gives no value."}}, "run_times": {"this_property": ["The learned potential PET-OMat, first guess at the structure, which DFT may not use (4 atoms): 8 s on 4 vCPUs (AMD EPYC).", "The learned potential PET-OMat, screening and relaxations of candidate slabs, 3 runs (at most 96 atoms): from 26 s (1 face) to 1.7 min (14 faces) on 16 vCPUs, summing to 2.8 min.", "r²SCAN relaxation in a fixed cell, 4 runs (spin-polarised, cell with vacuum): from 35 s (32 atoms, 39 k-points, 4 steps) to 1.8 min (20 atoms, 52 k-points, 5 steps) on 16 vCPUs, summing to 4.0 min.", "r²SCAN single point, 4 runs (spin-polarised): from 29 s (8 atoms, 1,920 k-points) to 91 s (20 atoms, 120 k-points, cell with vacuum) on 16 vCPUs, summing to 3.5 min.", "r²SCAN single point, 4 runs (spin-polarised): from 20 s (4 atoms, 3,600 k-points) to 59 s (4 atoms, 3,480 k-points) on 4 vCPUs (Intel Xeon), summing to 2.9 min.", "Together these used 2.9 vCPU-hours.", "These runs were for 4 cuts of its faces together."]}}